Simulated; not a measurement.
{"material": "amorphous SiO₂/largely crystalline HfO₂ with an oxide layer of 50% Al and 50% Sn", "family": "dipole layers between amorphous silica and largely crystalline hafnia", "design": {"dopant": "Al", "codopant": "Sn", "share": 50}, "added_cations_1e14_per_cm2": {"Al": 3.63, "Sn": 3.63}, "method": "Learned potentials made this structure. NEP89 quenched the two films, and PET-MAD relaxed them, and then, with every mass set to 25 u, melted the middle of the stack at 5000 K, held it at 3200 K for 4.5 ps, cooled it to 1400 K in 9 ps and then to 100 K, and relaxed it. r²SCAN at 500 eV (PAW, Γ point, dipole correction) then relaxed it for up to 12 steps, towards 0.12 eV/Å. Atoms tagged 0 stayed where the potentials put them, and those tagged 2 moved as one body. The undoped stacks' and crystalline oxides' values were calculated beforehand in the DFT code, with the same PAW files. A threshold shift is the vacuum step of a blank, which is the same stack with a layer of HfO₂, less this stack's.", "check_against_measurements": "This method missed its check: for six elements, differences between mean shifts were 0.32 V off, where 0.25 was allowed and predicting no change gives 0.44. That supports a large change's direction, and not its size. The other quantities are unchecked. Measured with Al alone, in other stacks: +40 mV for each 10¹⁴/cm² (Suarez-Segovia et al., IEEE Electron Device Letters), and +0.12 V for 0.56 nm of its oxide (Zheng et al., IEEE Transactions on Electron Devices, 2022). No measured shift was compared for Sn.", "limits": "There is no silicon channel, gate metal or fixed charge, and the layer was put at the interface by hand. The potentials have no explicit long-range electrostatics. PET-MAD's energies favour large dipoles more than r²SCAN's do, so it probably exaggerates differences between layers. The slab's free faces can set its gap. The melt's height is fixed by an assumed volume for each oxide, which the added thickness mostly repeats.", "note": "This is one small glass. Its step scatters from glass to glass by 0.6 to 1.2 V, depending on the layer, so only the mean of many is a prediction. A state's shares are as the DFT code divides it among the atoms, and another division would give other shares.", "zero_of_the_shifts": "The blank only adds HfO₂ to HfO₂, which should shift nothing, yet its vacuum step lies 0.26 ± 0.05 V from that of the stack with no layer, for an unknown cause. So the zero of these shifts is unsure by about that much, and those from the blank were mostly more negative than the measured ones.", "threshold_shift_of_all_cells_V": {"mean": 0.034, "standard_error": 0.079, "cells": 118, "mean_from_the_stack_with_no_layer": 0.298}, "r2SCAN": {"vacuum_step_hafnia_less_silica_eV": -1.481, "slab_gap_eV": 1.599, "highest_filled_state_shares": {"Si": 0.0, "O": 0.95, "Hf": 0.03, "Al": 0.01, "Sn": 0.01}, "lowest_empty_state_shares": {"Si": 0.02, "O": 0.54, "Hf": 0.02, "Al": 0.01, "Sn": 0.42}, "threshold_shift_V": -0.436, "largest_force_left_eV_per_angstrom": 0.657, "dopants": {"Al": {"effective_coordination_number": 4.2, "oxygen_bond_angstrom": 1.772, "share_of_its_oxygens_on_Si": 0.44, "share_of_its_oxygens_on_Hf": 0.5}, "Sn": {"effective_coordination_number": 4.32, "oxygen_bond_angstrom": 1.99, "share_of_its_oxygens_on_Si": 0.47, "share_of_its_oxygens_on_Hf": 0.35}}, "Si_O_Si_bridges": 40, "oxygens_on_one_Si": 16, "O_O_bonds": 0}, "structure_from_the_learned_potentials": {"cell_angstrom": [10.5, 10.5, 29.0], "elements": "Si Si O O Si O Si O O O O O Si O O O Si O O O O Si O O Si O O O O O Si O O O O O O Si O O Si O O O Si O O O O O O Si O Si O O O Si O Si Si O Si Si Si Si Si O Si O Si O O O O Hf O Hf O O Hf O O Hf Hf Hf O Hf Hf O Hf O O O O O O O O Hf Hf O O O Hf Hf O Hf O O O O O Hf O O Hf Hf O O O Hf O O O O O Hf O O O Hf Hf O O O O Hf Hf Hf O O O O Al Al Al O O O O O O Sn Sn O O Sn Al O Sn O O O O O", "tags": "1110110010101001010011110011100110001110111001110010000001111010000001102221222211111211211112222121222122122211211222111121112111222122112121211111111111111111111111", "positions_angstrom": [[3.647, 5.096, 16.152], [0.092, 4.903, 11.49], [9.312, 7.722, 10.186], [8.092, 8.083, 7.893], [0.254, 2.938, 9.211], [8.981, 7.82, 12.886], [3.524, 4.917, 7.918], [3.116, 3.634, 6.974], [1.356, 10.309, 10.326], [4.098, 6.416, 5.426], [4.407, 3.007, 11.583], [0.769, 2.7, 5.997], [6.262, 9.646, 15.563], [2.774, 8.664, 6.396], [2.64, 6.227, 7.559], [7.758, 1.28, 9.706], [5.498, 5.743, 6.058], [0.57, 4.299, 10.021], [1.29, 6.825, 5.47], [4.812, 10.078, 5.99], [3.846, 0.372, 10.94], [4.577, 4.475, 10.836], [0.931, 6.306, 11.538], [3.065, 8.299, 10.124], [6.309, 0.128, 6.184], [5.06, 5.32, 7.565], [2.692, 8.289, 15.486], [4.024, 5.672, 11.776], [3.634, 4.539, 9.488], [6.863, 2.955, 7.628], [2.055, 2.389, 6.953], [5.232, 1.973, 9.452], [2.868, 8.674, 12.864], [10.346, 6.828, 7.812], [1.585, 2.335, 8.511], [8.13, 5.674, 8.906], [0.889, 0.947, 12.683], [7.677, 0.348, 11.054], [6.329, 1.06, 11.741], [6.619, 6.899, 6.002], [0.262, 0.654, 11.234], [10.34, 1.934, 10.36], [7.157, 6.758, 11.232], [3.594, 10.123, 8.425], [2.75, 7.057, 6.165], [8.932, 4.906, 11.291], [6.21, 4.534, 10.492], [7.323, 9.262, 11.104], [6.418, 1.572, 5.425], [9.166, 7.465, 5.57], [2.308, 5.502, 15.409], [3.431, 10.082, 6.819], [10.021, 4.987, 6.06], [7.791, 7.989, 6.285], [2.642, 0.963, 6.455], [6.151, 4.342, 5.451], [6.517, 0.387, 7.769], [9.414, 7.114, 14.322], [0.364, 6.392, 14.392], [2.94, 9.902, 9.966], [4.935, 1.568, 11.007], [9.66, 3.036, 7.98], [7.596, 5.395, 10.474], [9.029, 7.041, 8.732], [10.364, 6.546, 6.2], [6.956, 3.012, 5.994], [6.589, 1.735, 8.655], [8.534, 3.008, 5.598], [9.867, 3.431, 6.406], [0.378, 4.129, 12.887], [8.236, 7.952, 11.434], [7.341, 9.453, 5.732], [5.872, 7.417, 23.569], [8.265, 9.166, 21.562], [3.065, 0.416, 23.516], [5.469, 3.873, 17.672], [5.543, 2.167, 21.758], [9.682, 0.413, 22.047], [5.872, 0.418, 23.569], [3.015, 9.168, 21.559], [1.363, 7.405, 16.436], [10.439, 0.499, 15.786], [1.546, 2.212, 17.515], [2.845, 2.314, 19.427], [0.014, 4.045, 18.043], [7.016, 9.166, 23.146], [1.808, 0.403, 19.409], [8.248, 2.004, 19.483], [4.43, 7.417, 22.042], [3.029, 7.183, 17.834], [2.606, 8.859, 19.313], [7.007, 3.741, 16.209], [7.075, 0.19, 19.486], [5.543, 5.666, 21.757], [3.014, 2.168, 21.56], [0.623, 0.414, 23.572], [3.014, 5.67, 21.56], [4.242, 3.622, 15.632], [8.313, 3.918, 23.521], [7.982, 5.899, 19.44], [1.768, 5.664, 23.147], [5.872, 3.918, 23.571], [0.293, 9.166, 21.759], [4.978, 5.98, 16.342], [7.017, 5.666, 23.147], [1.768, 2.165, 23.147], [9.065, 9.756, 17.639], [7.017, 2.166, 23.147], [0.622, 3.915, 23.575], [3.063, 3.917, 23.515], [6.143, 5.442, 18.665], [4.228, 7.277, 19.916], [8.264, 2.168, 21.563], [5.182, 7.384, 17.94], [1.586, 2.965, 14.764], [3.064, 7.417, 23.518], [9.68, 7.414, 22.047], [4.431, 3.918, 22.043], [4.286, 0.776, 19.999], [9.128, 3.955, 19.85], [6.948, 7.723, 19.13], [2.549, 5.752, 19.383], [0.292, 5.665, 21.76], [2.952, 0.499, 14.91], [1.579, 7.366, 20.026], [9.335, 7.375, 19.919], [0.292, 2.165, 21.762], [5.429, 0.507, 18.395], [4.15, 3.844, 19.933], [4.388, 9.321, 18.236], [0.624, 7.415, 23.572], [1.769, 9.164, 23.146], [9.68, 3.914, 22.048], [8.282, 6.097, 14.836], [8.313, 7.417, 23.522], [8.314, 0.415, 23.52], [8.763, 5.298, 17.715], [8.366, 9.103, 19.406], [4.432, 0.418, 22.044], [0.333, 0.471, 18.013], [5.542, 9.168, 21.756], [9.61, 0.38, 19.899], [8.264, 5.669, 21.562], [1.438, 3.871, 19.569], [0.845, 4.673, 14.593], [8.428, 4.818, 16.007], [3.435, 9.38, 14.37], [8.688, 2.305, 14.13], [10.115, 4.168, 15.889], [9.86, 8.214, 15.487], [3.416, 4.604, 17.711], [4.128, 2.023, 17.727], [1.165, 9.074, 17.734], [2.697, 7.173, 11.703], [2.945, 2.072, 15.977], [6.514, 2.518, 18.688], [0.948, 5.793, 17.853], [0.046, 1.811, 14.236], [9.167, 9.756, 15.88], [5.178, 9.428, 14.428], [6.746, 2.151, 14.69], [7.739, 9.969, 14.941], [6.009, 0.59, 16.392], [6.334, 8.474, 16.674], [9.219, 0.17, 11.591], [9.505, 2.144, 17.975]]}, "structure_after_r2SCAN": {"cell_angstrom": [10.5, 10.5, 29.0], "elements": "Si Si O O Si O Si O O O O O Si O O O Si O O O O Si O O Si O O O O O Si O O O O O O Si O O Si O O O Si O O O O O O Si O Si O O O Si O Si Si O Si Si Si Si Si O Si O Si O O O O Hf O Hf O O Hf O O Hf Hf Hf O Hf Hf O Hf O O O O O O O O Hf Hf O O O Hf Hf O Hf O O O O O Hf O O Hf Hf O O O Hf O O O O O Hf O O O Hf Hf O O O O Hf Hf Hf O O O O Al Al Al O O O O O O Sn Sn O O Sn Al O Sn O O O O O", "tags": "1110110010101001010011110011100110001110111001110010000001111010000001102221222211111211211112222121222122122211211222111121112111222122112121211111111111111111111111", "positions_angstrom": [[3.699, 5.06, 15.65], [-0.016, 4.901, 11.349], [9.28, 7.767, 10.159], [8.092, 8.083, 7.893], [0.245, 2.921, 9.174], [8.862, 7.886, 12.746], [3.524, 4.917, 7.918], [3.116, 3.634, 6.974], [1.367, 10.287, 10.242], [4.098, 6.416, 5.426], [4.352, 2.978, 11.589], [0.769, 2.7, 5.997], [6.118, 9.692, 15.02], [2.774, 8.664, 6.396], [2.64, 6.227, 7.559], [7.743, 1.328, 9.733], [5.498, 5.743, 6.058], [0.492, 4.331, 9.913], [1.29, 6.825, 5.47], [4.812, 10.078, 5.99], [3.876, 0.306, 10.945], [4.527, 4.446, 10.826], [0.834, 6.276, 11.507], [3.07, 8.23, 9.952], [6.309, 0.128, 6.184], [5.06, 5.32, 7.565], [2.65, 8.32, 15.106], [3.954, 5.651, 11.758], [3.591, 4.517, 9.484], [6.863, 2.955, 7.628], [2.055, 2.389, 6.953], [5.239, 1.95, 9.478], [2.625, 8.711, 12.526], [10.346, 6.828, 7.812], [1.585, 2.335, 8.511], [8.13, 5.674, 8.906], [0.871, 0.981, 12.574], [7.674, 0.387, 11.054], [6.34, 1.128, 11.837], [6.619, 6.899, 6.002], [0.268, 0.615, 11.137], [10.321, 1.932, 10.332], [7.058, 6.807, 11.105], [3.594, 10.123, 8.425], [2.75, 7.057, 6.165], [8.836, 4.932, 11.278], [6.153, 4.52, 10.489], [7.211, 9.329, 11.032], [6.418, 1.572, 5.425], [9.166, 7.465, 5.57], [2.423, 5.544, 14.841], [3.431, 10.082, 6.819], [10.021, 4.987, 6.06], [7.791, 7.989, 6.285], [2.642, 0.963, 6.455], [6.151, 4.342, 5.451], [6.517, 0.387, 7.769], [9.306, 7.091, 14.089], [0.254, 6.356, 14.252], [2.952, 9.854, 9.934], [4.916, 1.547, 11.019], [9.66, 3.036, 7.98], [7.514, 5.408, 10.426], [9.029, 7.041, 8.732], [10.364, 6.546, 6.2], [6.956, 3.012, 5.994], [6.589, 1.735, 8.655], [8.534, 3.008, 5.598], [9.867, 3.431, 6.406], [0.28, 4.03, 12.707], [8.122, 8.008, 11.302], [7.341, 9.453, 5.732], [5.832, 7.358, 23.067], [8.225, 9.107, 21.06], [3.025, 0.357, 23.014], [5.248, 3.836, 17.493], [5.504, 2.108, 21.256], [9.642, 0.354, 21.545], [5.832, 0.358, 23.067], [2.975, 9.108, 21.058], [1.32, 7.419, 16.034], [10.258, 0.653, 15.318], [1.451, 2.181, 17.095], [2.731, 2.208, 18.984], [-0.015, 3.93, 17.629], [6.976, 9.107, 22.644], [1.721, 0.374, 18.984], [8.151, 1.932, 19.005], [4.39, 7.358, 21.54], [2.939, 7.136, 17.381], [2.529, 8.842, 18.881], [7.028, 3.536, 15.72], [6.985, 0.107, 19.001], [5.504, 5.607, 21.255], [2.974, 2.108, 21.058], [0.583, 0.354, 23.07], [2.974, 5.611, 21.058], [4.323, 3.566, 15.239], [8.273, 3.858, 23.019], [7.977, 5.837, 18.956], [1.728, 5.604, 22.645], [5.832, 3.858, 23.069], [0.253, 9.106, 21.257], [4.994, 5.966, 15.964], [6.977, 5.607, 22.646], [1.728, 2.105, 22.645], [8.949, 9.818, 17.155], [6.977, 2.106, 22.646], [0.582, 3.855, 23.073], [3.023, 3.857, 23.013], [6.127, 5.375, 18.294], [4.176, 7.244, 19.402], [8.224, 2.108, 21.061], [5.118, 7.397, 17.491], [1.666, 3.03, 14.436], [3.024, 7.358, 23.016], [9.64, 7.355, 21.546], [4.391, 3.858, 21.541], [4.245, 0.67, 19.49], [9.101, 3.89, 19.36], [6.919, 7.672, 18.559], [2.44, 5.732, 18.903], [0.252, 5.605, 21.258], [3.047, 0.499, 14.545], [1.489, 7.324, 19.526], [9.29, 7.331, 19.398], [0.252, 2.106, 21.26], [5.348, 0.416, 17.915], [4.204, 3.712, 19.341], [4.235, 9.282, 17.708], [0.584, 7.355, 23.07], [1.729, 9.104, 22.644], [9.64, 3.855, 21.546], [8.164, 6.066, 14.537], [8.274, 7.358, 23.02], [8.274, 0.356, 23.018], [8.727, 5.172, 17.226], [8.309, 9.051, 18.916], [4.392, 0.359, 21.542], [0.246, 0.456, 17.567], [5.503, 9.108, 21.254], [9.542, 0.345, 19.397], [8.224, 5.609, 21.06], [1.413, 3.832, 19.131], [0.915, 4.705, 14.285], [8.388, 4.698, 15.562], [3.333, 9.39, 13.949], [8.497, 2.287, 13.426], [10.022, 3.921, 15.349], [9.73, 8.239, 15.184], [3.282, 4.571, 17.186], [4.006, 1.914, 17.303], [1.062, 9.073, 17.302], [2.622, 7.114, 11.501], [2.939, 2.07, 15.574], [6.444, 2.366, 18.115], [0.868, 5.684, 17.301], [-0.042, 2.117, 13.889], [9.12, 9.82, 15.419], [5.11, 9.341, 13.879], [7.105, 1.905, 14.681], [7.641, 10.228, 14.513], [5.821, 0.774, 15.673], [6.244, 8.72, 16.261], [9.233, 0.084, 11.494], [9.381, 2.11, 17.48]]}, "run_times": ["melt and quench of 2 cells with the learned potential PET-MAD, 64 runs (166 atoms): 2,218 to 4,771 s each on 4 vCPUs (AMD EPYC, Intel Xeon).", "r²SCAN relaxation, 128 runs (166 atoms): 93 to 1,556 s each on 16 vCPUs (AMD EPYC, Intel Xeon).", "HSE06 single point, 4 runs (166 atoms): 420 to 564 s each on 16 vCPUs (AMD EPYC)."]}